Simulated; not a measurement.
{"series": "A free film of wurtzite (P6₃mc) AlN with (10-10) faces, 6 layers of cations thick, in a 2×1 cell, at its crystal's own lattice, with n × (NH3 taken up) on each face of the cell", "what_changes": "the number n", "about": "These values are gathered from the members' own records, and the series may have further members that aren't given here. A pair of members is compared in the methods that have both. The methods disagree on it if two put it in opposite orders, each by more than any stated margin, and it's otherwise too close to tell if one is within that margin. Signs are counted likewise. A percentage is null where the mean size is within the margin. Agreement between methods doesn't show that they're right.", "quantities": [{"quantity": "the mean surface energy of its two faces, against free NH3 at 0 K, in J/m²", "methods_and_checks": ["Single points, in VASP unless another code is named, on r²SCAN+rVV10 structures that the learned potential PET-MAD searched, at 0 K with static nuclei. One-shot HSE06 is HSE06's energy and levels on r²SCAN+rVV10's orbitals, without self-consistency. r²SCAN+rVV10's adsorption energies of water, with no vibrations, against 10 heats measured on oxides' powders: 39% off on average (our mark is 25%), and 10 are too large in size; the changes between them are 59% off (mark 50%), and 26 of 33 go the right way. This missed our marks. r²SCAN+rVV10's adsorption energies of water and ammonia, with no vibrations, against 6 from thermal desorption off single faces of TiO2 and MgO: 24% off on average (our mark is 25%), and 5 are too large in size; the changes between them are 40% off (mark 50%), and 6 of 6 go the right way. This met our marks. r²SCAN+rVV10's surface energies with water, against 7 measured on powders: 62% off on average (our mark is 25%), and 0 are too large in size; the changes between them are 92% off (mark 50%), and 13 of 17 go the right way. This missed our marks. A search with twice the effort, from another seed, found a lower form, by over 0.02 J/m², in 3 of 34 films with an ending or moved ions that keep their phase. The largest gain was 0.09 J/m², or 8% of their mean surface energy. The records give the forms so found, but a film with no such start may have missed as much."], "members": [{"member": "n = 1", "r²SCAN+rVV10": 1.259, "r²SCAN": 1.139, "PBEsol": 1.067, "LDA": 1.04, "one-shot HSE06": 1.136}, {"member": "n = 2", "r²SCAN+rVV10": 0.06, "r²SCAN": 0.013, "PBEsol": 0.008, "LDA": -0.232, "one-shot HSE06": 0.082}], "agreement": {"margin": 0.02, "all methods": {"on_each_member's_sign": {"agree": 1, "disagree": 1}, "on_each_pair's_order": {"agree": 1, "disagree": 0}}, "r²SCAN against r²SCAN+rVV10": {"on_each_member's_sign": {"agree": 1, "disagree": 0, "too_close_to_tell": 1}, "on_each_pair's_order": {"agree": 1, "disagree": 0}, "mean_difference": -0.0835, "mean_absolute_difference_as_percent_of_the_mean_size": 12.7, "mean_absolute_difference_in_changes_between_members_as_percent_of_their_mean_size": 6.1}, "PBEsol against r²SCAN+rVV10": {"on_each_member's_sign": {"agree": 1, "disagree": 0, "too_close_to_tell": 1}, "on_each_pair's_order": {"agree": 1, "disagree": 0}, "mean_difference": -0.122, "mean_absolute_difference_as_percent_of_the_mean_size": 18.5, "mean_absolute_difference_in_changes_between_members_as_percent_of_their_mean_size": 11.7}, "LDA against r²SCAN+rVV10": {"on_each_member's_sign": {"agree": 1, "disagree": 1}, "on_each_pair's_order": {"agree": 1, "disagree": 0}, "mean_difference": -0.255, "mean_absolute_difference_as_percent_of_the_mean_size": 38.7, "mean_absolute_difference_in_changes_between_members_as_percent_of_their_mean_size": 6.1}, "one-shot HSE06 against r²SCAN+rVV10": {"on_each_member's_sign": {"agree": 2, "disagree": 0}, "on_each_pair's_order": {"agree": 1, "disagree": 0}, "mean_difference": -0.0505, "mean_absolute_difference_as_percent_of_the_mean_size": 11.0, "mean_absolute_difference_in_changes_between_members_as_percent_of_their_mean_size": 12.1}}}, {"quantity": "the film's energy over the compound's usual crystal, against free NH3 at 0 K, in meV per cation", "methods_and_checks": ["Single points, in VASP unless another code is named, on r²SCAN+rVV10 structures that the learned potential PET-MAD searched, at 0 K with static nuclei. One-shot HSE06 is HSE06's energy and levels on r²SCAN+rVV10's orbitals, without self-consistency. r²SCAN+rVV10's adsorption energies of water, with no vibrations, against 10 heats measured on oxides' powders: 39% off on average (our mark is 25%), and 10 are too large in size; the changes between them are 59% off (mark 50%), and 26 of 33 go the right way. This missed our marks. r²SCAN+rVV10's adsorption energies of water and ammonia, with no vibrations, against 6 from thermal desorption off single faces of TiO2 and MgO: 24% off on average (our mark is 25%), and 5 are too large in size; the changes between them are 40% off (mark 50%), and 6 of 6 go the right way. This met our marks. r²SCAN+rVV10's surface energies with water, against 7 measured on powders: 62% off on average (our mark is 25%), and 0 are too large in size; the changes between them are 92% off (mark 50%), and 13 of 17 go the right way. This missed our marks. A search with twice the effort, from another seed, found a lower form, by over 0.02 J/m², in 3 of 34 films with an ending or moved ions that keep their phase. The largest gain was 0.09 J/m², or 8% of their mean surface energy. The records give the forms so found, but a film with no such start may have missed as much."], "members": [{"member": "n = 1", "r²SCAN+rVV10": 201.9, "r²SCAN": 182.6, "PBEsol": 171.0, "LDA": 166.7, "one-shot HSE06": 182.1}, {"member": "n = 2", "r²SCAN+rVV10": 9.6, "r²SCAN": 2.1, "PBEsol": 1.2, "LDA": -37.2, "one-shot HSE06": 13.1}], "agreement": {"margin": 3.0, "all methods": {"on_each_member's_sign": {"agree": 1, "disagree": 1}, "on_each_pair's_order": {"agree": 1, "disagree": 0}}, "r²SCAN against r²SCAN+rVV10": {"on_each_member's_sign": {"agree": 1, "disagree": 0, "too_close_to_tell": 1}, "on_each_pair's_order": {"agree": 1, "disagree": 0}, "mean_difference": -13.4, "mean_absolute_difference_as_percent_of_the_mean_size": 12.7, "mean_absolute_difference_in_changes_between_members_as_percent_of_their_mean_size": 6.1}, "PBEsol against r²SCAN+rVV10": {"on_each_member's_sign": {"agree": 1, "disagree": 0, "too_close_to_tell": 1}, "on_each_pair's_order": {"agree": 1, "disagree": 0}, "mean_difference": -19.7, "mean_absolute_difference_as_percent_of_the_mean_size": 18.6, "mean_absolute_difference_in_changes_between_members_as_percent_of_their_mean_size": 11.7}, "LDA against r²SCAN+rVV10": {"on_each_member's_sign": {"agree": 1, "disagree": 1}, "on_each_pair's_order": {"agree": 1, "disagree": 0}, "mean_difference": -41.0, "mean_absolute_difference_as_percent_of_the_mean_size": 38.8, "mean_absolute_difference_in_changes_between_members_as_percent_of_their_mean_size": 6.0}, "one-shot HSE06 against r²SCAN+rVV10": {"on_each_member's_sign": {"agree": 2, "disagree": 0}, "on_each_pair's_order": {"agree": 1, "disagree": 0}, "mean_difference": -8.15, "mean_absolute_difference_as_percent_of_the_mean_size": 11.0, "mean_absolute_difference_in_changes_between_members_as_percent_of_their_mean_size": 12.1}}}, {"quantity": "the film's gap, in eV", "methods_and_checks": ["Single points, in VASP unless another code is named, on r²SCAN+rVV10 structures that the learned potential PET-MAD searched, at 0 K with static nuclei. One-shot HSE06 is HSE06's energy and levels on r²SCAN+rVV10's orbitals, without self-consistency. The crystals' ionisation energies in HSE06, one-shot or self-consistent, against 9 from photoemission on oxides and GaN: 7% off on average (our mark is 10%), and 3 are too large in size; the changes between them are 71% off (mark 50%), and 24 of 27 go the right way. This missed our marks. A search with twice the effort, from another seed, found a lower form, by over 0.02 J/m², in 3 of 34 films with an ending or moved ions that keep their phase. The largest gain was 0.09 J/m², or 8% of their mean surface energy. The records give the forms so found, but a film with no such start may have missed as much. With hydrogen on the faces, the levels depend on which of several nearly tied arrangements is lowest. In 33 of our first 94 watered films with several forms, those within 0.1 eV of each other differed by over 0.5 eV in the vacuum's step, and by up to 1.9 eV, or 30% of an ionisation energy. One-shot gaps are wider than self-consistent ones by 10% in TiO2, 32% in CeO2, and within 5% of them in our other compounds that had both."], "members": [{"member": "n = 1", "r²SCAN+rVV10": 3.07, "one-shot HSE06": 3.73}, {"member": "n = 2", "r²SCAN+rVV10": 4.17, "one-shot HSE06": 4.97}], "agreement": {"margin": 0.05, "one-shot HSE06 against r²SCAN+rVV10": {"on_each_member's_sign": {"agree": 2, "disagree": 0}, "on_each_pair's_order": {"agree": 1, "disagree": 0}, "mean_difference": 0.73, "mean_absolute_difference_as_percent_of_the_mean_size": 20.2, "mean_absolute_difference_in_changes_between_members_as_percent_of_their_mean_size": 12.7}}}, {"quantity": "the crystal's ionisation energy through the film's faces, as their mean, in eV", "methods_and_checks": ["Single points, in VASP unless another code is named, on r²SCAN+rVV10 structures that the learned potential PET-MAD searched, at 0 K with static nuclei. One-shot HSE06 is HSE06's energy and levels on r²SCAN+rVV10's orbitals, without self-consistency. The crystals' ionisation energies in HSE06, one-shot or self-consistent, against 9 from photoemission on oxides and GaN: 7% off on average (our mark is 10%), and 3 are too large in size; the changes between them are 71% off (mark 50%), and 24 of 27 go the right way. This missed our marks. A search with twice the effort, from another seed, found a lower form, by over 0.02 J/m², in 3 of 34 films with an ending or moved ions that keep their phase. The largest gain was 0.09 J/m², or 8% of their mean surface energy. The records give the forms so found, but a film with no such start may have missed as much. With hydrogen on the faces, the levels depend on which of several nearly tied arrangements is lowest. In 33 of our first 94 watered films with several forms, those within 0.1 eV of each other differed by over 0.5 eV in the vacuum's step, and by up to 1.9 eV, or 30% of an ionisation energy. One-shot gaps are wider than self-consistent ones by 10% in TiO2, 32% in CeO2, and within 5% of them in our other compounds that had both."], "members": [{"member": "n = 1", "r²SCAN+rVV10": 4.51, "one-shot HSE06": 5.07}, {"member": "n = 2", "r²SCAN+rVV10": 5.95, "one-shot HSE06": 6.52}], "agreement": {"margin": 0.05, "one-shot HSE06 against r²SCAN+rVV10": {"on_each_member's_sign": {"agree": 2, "disagree": 0}, "on_each_pair's_order": {"agree": 1, "disagree": 0}, "mean_difference": 0.565, "mean_absolute_difference_as_percent_of_the_mean_size": 10.8, "mean_absolute_difference_in_changes_between_members_as_percent_of_their_mean_size": 0.7}}}, {"quantity": "the energy of the change from the bare film, against free NH3 at 0 K, in eV for each (NH3 taken up)", "methods_and_checks": ["Single points, in VASP unless another code is named, on r²SCAN+rVV10 structures that the learned potential PET-MAD searched, at 0 K with static nuclei. One-shot HSE06 is HSE06's energy and levels on r²SCAN+rVV10's orbitals, without self-consistency. r²SCAN+rVV10's adsorption energies of water, with no vibrations, against 10 heats measured on oxides' powders: 39% off on average (our mark is 25%), and 10 are too large in size; the changes between them are 59% off (mark 50%), and 26 of 33 go the right way. This missed our marks. r²SCAN+rVV10's adsorption energies of water and ammonia, with no vibrations, against 6 from thermal desorption off single faces of TiO2 and MgO: 24% off on average (our mark is 25%), and 5 are too large in size; the changes between them are 40% off (mark 50%), and 6 of 6 go the right way. This met our marks. r²SCAN+rVV10's surface energies with water, against 7 measured on powders: 62% off on average (our mark is 25%), and 0 are too large in size; the changes between them are 92% off (mark 50%), and 13 of 17 go the right way. This missed our marks. A search with twice the effort, from another seed, found a lower form, by over 0.02 J/m², in 3 of 34 films with an ending or moved ions that keep their phase. The largest gain was 0.09 J/m², or 8% of their mean surface energy. The records give the forms so found, but a film with no such start may have missed as much."], "members": [{"member": "n = 1", "r²SCAN+rVV10": -2.663, "r²SCAN": -2.519, "PBEsol": -2.478, "LDA": -2.741, "one-shot HSE06": -2.366}, {"member": "n = 2", "r²SCAN+rVV10": -2.485, "r²SCAN": -2.343, "PBEsol": -2.258, "LDA": -2.594, "one-shot HSE06": -2.197}], "agreement": {"margin": 0.03, "all methods": {"on_each_member's_sign": {"agree": 2, "disagree": 0}, "on_each_pair's_order": {"agree": 1, "disagree": 0}}, "r²SCAN against r²SCAN+rVV10": {"on_each_member's_sign": {"agree": 2, "disagree": 0}, "on_each_pair's_order": {"agree": 1, "disagree": 0}, "mean_difference": 0.143, "mean_absolute_difference_as_percent_of_the_mean_size": 5.6, "mean_absolute_difference_in_changes_between_members_as_percent_of_their_mean_size": 1.1}, "PBEsol against r²SCAN+rVV10": {"on_each_member's_sign": {"agree": 2, "disagree": 0}, "on_each_pair's_order": {"agree": 1, "disagree": 0}, "mean_difference": 0.206, "mean_absolute_difference_as_percent_of_the_mean_size": 8.0, "mean_absolute_difference_in_changes_between_members_as_percent_of_their_mean_size": 23.6}, "LDA against r²SCAN+rVV10": {"on_each_member's_sign": {"agree": 2, "disagree": 0}, "on_each_pair's_order": {"agree": 1, "disagree": 0}, "mean_difference": -0.0935, "mean_absolute_difference_as_percent_of_the_mean_size": 3.6, "mean_absolute_difference_in_changes_between_members_as_percent_of_their_mean_size": 17.4}, "one-shot HSE06 against r²SCAN+rVV10": {"on_each_member's_sign": {"agree": 2, "disagree": 0}, "on_each_pair's_order": {"agree": 1, "disagree": 0}, "mean_difference": 0.292, "mean_absolute_difference_as_percent_of_the_mean_size": 11.4, "mean_absolute_difference_in_changes_between_members_as_percent_of_their_mean_size": 5.1}}}, {"quantity": "the mean surface stress, in N/m", "methods_and_checks": ["Single points, in VASP unless another code is named, on r²SCAN+rVV10 structures that the learned potential PET-MAD searched, at 0 K with static nuclei. One-shot HSE06 is HSE06's energy and levels on r²SCAN+rVV10's orbitals, without self-consistency. It hasn't been checked against measurements. A search with twice the effort, from another seed, found a lower form, by over 0.02 J/m², in 3 of 34 films with an ending or moved ions that keep their phase. The largest gain was 0.09 J/m², or 8% of their mean surface energy. The records give the forms so found, but a film with no such start may have missed as much."], "members": [{"member": "n = 1", "r²SCAN+rVV10": 0.94}, {"member": "n = 2", "r²SCAN+rVV10": -0.97}]}, {"quantity": "the polar shift in the film's middle, as a percentage of the crystal's", "methods_and_checks": ["Single points, in VASP unless another code is named, on r²SCAN+rVV10 structures that the learned potential PET-MAD searched, at 0 K with static nuclei. One-shot HSE06 is HSE06's energy and levels on r²SCAN+rVV10's orbitals, without self-consistency. It hasn't been checked against measurements. A search with twice the effort, from another seed, found a lower form, by over 0.02 J/m², in 3 of 34 films with an ending or moved ions that keep their phase. The largest gain was 0.09 J/m², or 8% of their mean surface energy. The records give the forms so found, but a film with no such start may have missed as much. With hydrogen on the faces, the levels depend on which of several nearly tied arrangements is lowest. In 33 of our first 94 watered films with several forms, those within 0.1 eV of each other differed by over 0.5 eV in the vacuum's step, and by up to 1.9 eV, or 30% of an ionisation energy."], "members": [{"member": "n = 1", "r²SCAN+rVV10": 100.0}, {"member": "n = 2", "r²SCAN+rVV10": 100.0}]}]}